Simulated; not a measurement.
{"formula": "Ba2MgBi2", "space_group": "Cmc2_1", "property": "point defect", "of": {"defect": "interstitial H"}, "method": {"name": "DD-RSH-CAM supercell at one k-point, with the atoms held where r²SCAN+rVV10 left them after a search in PBEsol, and corrected for its size", "program": "VASP 6.6.1, with our DFT code for the band gap and the permittivities, and pydefect 0.10.1 for the correction", "known_error": "Hydrogen's levels were 0.13 eV from measured ones on average in eight semiconductors."}, "notes": ["Charges from +1 to −1 were calculated, in a supercell of 50 atoms whose images lie 12.9 Å apart. There, at one mean-value k-point, away from Γ, VASP relaxed twelve defect structures with PBEsol, and then, with r²SCAN+rVV10, the best at each charge that the defect held. A relaxation stops, often at its first step in the second functional, once it is predicted to gain under 4 meV more in the first or 8 meV in the second, and that gain is counted. One that runs out of steps may have up to 50 meV left. The size correction (after Kumagai and Oba) uses a static permittivity of 16.1 to 16.4 by axis.", "Only its likeliest places were calculated, so a lower one may have been missed. Only the nearest neighbours are listed, so longer bonds may be left out.", "The remaining notes are on the crystal's structure and ground state.", "The ground state's two gaps alone don't show whether spin–orbit coupling has inverted the bands.", "Without spin–orbit coupling, the gap in r²SCAN+rVV10 of a compound of Pb, Bi or Po can be far wider than the real one, as it is in PbTe and Bi₂Te₃.", "With spin–orbit coupling a gap in r²SCAN+rVV10 is usually too narrow, unless the bands are inverted, so it needn't be nearer the real one than the gap without."], "caution": "Some of these results are doubtful; see the notes after them.", "structure": {"cell": {"a": 4.996, "b": 18.659, "c": 8.538}, "sites": [["Ba", "4a", 0, 0.0325, 0], ["Ba", "4a", 0, 0.205, 0.3254], ["Mg", "4a", 0, 0.4076, 0.148], ["Bi", "4a", 0, 0.1686, 0.7278], ["Bi", "4a", 0, 0.4372, 0.7929]], "relaxed_in": "r²SCAN+rVV10", "starting_structure": "a calculated one from the Open Quantum Materials Database"}, "values": {"host_band_gap_eV": 1.06, "stable_charges": [1, -1], "transition_levels": [{"charges": "+1/-1", "above_valence_band_eV": 0.33, "below_conduction_band_eV": 0.73}]}, "ground_state": {"method": "r²SCAN+rVV10", "program": "our DFT code", "energy_above_hull_meV_per_atom": 0, "magnetic_order": "none"}, "notes_on_the_results": {"notes": ["VASP then ran DD-RSH-CAM on three of the defect's structures and on the perfect cell, with the atoms held. Those are the states that were stable in r²SCAN or might become so, and the hybrid hasn't tested any other charge. The valence-band top is the perfect cell's highest level, moved by r²SCAN's step from its k-point to the true top, and the gap of 1.1 eV is DD-RSH-CAM's by our DFT code. These values leave out spin–orbit coupling, which narrows the ground state's gap by 0.42 eV. DD-RSH-CAM's share of exact exchange falls from 100% at short range to 10% at long range, which is the inverse of the crystal's electronic permittivity, and is half way between at 0.4 Å.", "As the Fermi level rises through the gap, the defect's charge goes from +1 to −1. (+1/−1) lies 0.33 eV above the valence-band top and 0.73 eV below the conduction-band bottom. It takes more than one electron at once (negative U), and there the charge 0 lies 0.31 eV higher by a hydrogen-like estimate.", "Counting from the valence-band top, the study from r²SCAN+rVV10's energies, in HSE06's gap of 1.0 eV, has (+1/−1) at 0.26 eV. That puts (+1/−1) 0.70 eV below HSE06's conduction-band bottom.", "At a charge of +1, it has 1 Bi at 1.92 Å. At a charge of −1, it has 1 Mg at 1.94 Å and 3 Ba at 2.73 to 2.87 Å.", "Another form of this crystal is 3 meV per atom lower, so this one may be unstable to a distortion that this supercell can't hold."]}, "run_times": {"this_property": ["Our DFT code, r²SCAN DFPT permittivity and Born charges with their ground state (10 atoms, 60 k-points, 540-point k-mesh for the density and further k-points of its own for the field's response): 2.7 min on 16 vCPUs (AMD EPYC).", "Our DFT code, RPA@r²SCAN dielectric matrix at one q-point with its ground state (10 atoms, 3 k-points, 1,660 empty bands, 150 eV screening cutoff): 70 s on 16 vCPUs (AMD EPYC).", "Our DFT code, DD-RSH-CAM single point (10 atoms, 48 k-points): 2.0 min on 32 vCPUs (Intel Xeon).", "Our DFT code, DD-RSH-CAM's screened stand-in single point with band energies (10 atoms, 48 k-points, bands at 2 k-points): 3.2 min on 32 vCPUs (Intel Xeon).", "Our DFT code, r²SCAN single point, 2 runs (10 atoms): 17 s (24 k-points) and 34 s (144 k-points) on 4 vCPUs (AMD EPYC).", "Our DFT code, r²SCAN single point with band energies (10 atoms, 60 k-points, bands at 102 k-points): 25 s on 16 vCPUs (AMD EPYC).", "Our DFT code, r²SCAN single point with band energies (10 atoms, 60 k-points, bands at 11 k-points): 23 s on 4 vCPUs (AMD EPYC).", "Our DFT code, HSE06 single point with band energies (10 atoms, 48 k-points, bands at 2 k-points): 2.0 min on 32 vCPUs (AMD EPYC).", "Our DFT code, r²SCAN single point with band energies (10 atoms, 48 k-points, bands at 4 k-points): 14 s on 4 vCPUs (Intel Xeon).", "Our DFT code, r²SCAN DFPT Γ-point phonons, permittivity and Born charges with their ground state (10 atoms, 60 k-points, 540-point k-mesh for the density and further k-points of its own for the field's response): 3.2 min on 16 vCPUs (AMD EPYC).", "pydefect, finite-size charge corrections, 14 runs: 2 to 3 s each on 4 vCPUs, summing to 31 s.", "Its runs, timed or not, include those on the perfect crystal, and the semilocal search for the defect's structures."]}}